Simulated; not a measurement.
{"title": "GaCl₃(g) → GaCl₂* + Cl*, at an adatom and the nearest rest atom (bare Al and bare N) on AlN(000-1)-2×2 with Al adatoms", "sort": "dissociative adsorption", "process": "epitaxy on AlN from the vapour, or its doping, pretreatment or contamination", "equation": "GaCl₃(g) → GaCl₂* + Cl*", "surface": "AlN(000-1)-2×2 with Al adatoms: the face that ends in N, with one adatom over a hollow and one rest atom in each 2×2 unit. It is clean. The site is an adatom and the nearest rest atom (Al and N), which are bare. In the equation, * marks a group on the surface.", "molecules": ["gallium trichloride"], "series": [{"series": "dissociative adsorption, as the reaction changes (crystal: AlN; face: (000-1)-2×2 with metal adatoms; cover of the other sites: none; at an adatom and the nearest rest atom (bare Al and bare N))", "what_changes": "the reaction", "here": "GaCl₃(g) → GaCl₂* + Cl*"}, {"series": "dissociative adsorption, as the crystal changes (reaction: GaCl₃(g) → GaCl₂* + Cl*; face: (000-1)-2×2 with metal adatoms; cover of the other sites: none; site: an adatom and the nearest rest atom)", "what_changes": "the crystal", "here": "AlN, at an adatom and the nearest rest atom (bare Al and bare N)"}, {"series": "dissociative adsorption, as the face changes (reaction: GaCl₃(g) → GaCl₂* + Cl*; crystal: AlN; cover of the other sites: none)", "what_changes": "the face", "here": "(000-1)-2×2 with metal adatoms, at an adatom and the nearest rest atom (bare Al and bare N)"}], "method": {"slab": "The slab has 8 atomic layers, and was built at the bulk's r²SCAN+rVV10 lattice constants. Its lowest two layers are held, as is the underside's ending of H on three dangling bonds in four and NH₃ on the fourth. The top's reconstruction and cover were chosen, and weren't tested against others. For this record DFT relaxed all but the 45 held atoms of the slab's 120 (Al₅₁N₅₁H₁₈), in a periodic cell of 10.75 by 10.75 Å at 120° (1.00 nm²) that is 27.5 Å high.", "dft": "Plane-wave PAW DFT in our DFT code, with a cutoff of 510 eV (around which the plane waves fade out), a 2×2 mesh of k-points shifted from Γ by 0.5 and 0.5 of a step, Gaussian smearing of 0.02 eV and a dipole correction. Each gas is one molecule in a box, at the same cutoff. Structures were converged on r²SCAN+rVV10's own forces, to 0.03 eV/Å unless a doubt says otherwise, by our optimiser, in which a learned potential only chooses the next point. Each energy is then a single point with a search for lower electronic states, magnetic ones included. The values in HSE06-D3(BJ), rev-vdW-DF2 and RPBE are such single points on r²SCAN+rVV10's structures, and not those methods' own minima or saddles. RPBE has no dispersion term, so can put a state that dispersion binds, as it does a large adsorbed molecule, far too high.", "search": "Paths were searched with the potential PET-MAD (PET-MAD-S 1.6, learned from r²SCAN without spin), with D3(BJ) added. From 2 choices of reacting atoms it relaxed 95 poses with the bonds half made, tried to climb from 6 of them to saddles, and drove the bonds from 10 other starts, and found 7 paths, repeats included. The choices were of these sorts: GaCl₂ goes to the Al adatom and Cl to the N rest atom; GaCl₂ goes to the N rest atom and Cl to the Al adatom. One of the lowest paths was then tried in DFT. Each saddle has a negative curvature in DFT, and was followed down on both sides. A lower path, or another reaction altogether, may exist. Any barrier between the gas and the path's start wasn't searched for in DFT.", "zero_point_terms": "They are harmonic, from the vibrations of 12 atoms at and around the reacting bonds, with all the others held. Each is for r²SCAN+rVV10's own states, and needn't suit a method whose value is between others.", "warnings": "The optimiser's points go through the program's interface for dynamics, which can warn of a trajectory's energy whenever the search jumps to an unrelated structure. A real change of electronic state at a given structure shows against its single point, and is then listed as a doubt."}, "known_errors": ["This sort of step missed our check against measurements. Against 3 measured activation energies of hydrides' and HCl's sticking on Si(001) and Ge(001), with zero-point terms added and the lowest of our mechanisms for each, r²SCAN+rVV10 was off by 0.33 eV on average (98% of their mean size), and too low in each. On the same structures the error was 0.26 eV (77%) in HSE06-D3(BJ), 0.21 eV (62%) in rev-vdW-DF2, 0.19 eV (57%) in RPBE. An apparent activation energy of sticking is only a rough measure of the saddle's energy from the gas.", "In 94 random steps of this kind, a second search with two to four times the tries found a path more than 0.1 eV lower, or one with no barrier, in 6, where barriers averaged 1.0 eV. Six slower ones hadn't ended, and neither search can find a mechanism that wasn't among its routes.", "On our structures, mostly of non-metals, VASP's single points repeated 133 of r²SCAN+rVV10's barriers to 0.008 eV on average (1% of their mean size), and 159 reaction energies to 0.012 eV (1%). A finer k-mesh moved such values by under 0.01 eV on average (under 1%), and by 0.17 eV at most.", "Energies are electronic ones, extrapolated to no smearing, with no zero-point, thermal or entropy terms and no spin–orbit coupling. They hold for this slab and coverage, and the slab's size wasn't varied for this case."], "doubts": ["Some of these results are doubtful; see the notes after them."], "reacting_bonds": {"site_and_mechanism": "GaCl₂ goes to the N rest atom and Cl to the Al adatom", "bonds_to_form": ["Ga121–N4", "Cl122–Al119"], "bonds_to_break": ["Ga121–Cl122"]}, "outcome": "One saddle was found on the path.", "values": [{"quantity": "barrier", "definition": "The energy of the saddle less that of the path's start.", "eV": {"r²SCAN+rVV10": 0.65, "HSE06-D3(BJ)": 1.0, "rev-vdW-DF2": 0.37, "RPBE": 0.24}, "agreement": "The slab's 3 methods with dispersion span 0.63 eV, or 97% of r²SCAN+rVV10's value.", "zero_point_term_to_add_eV": {"r²SCAN+rVV10": -0.04}}, {"quantity": "saddle's energy from the gas", "definition": "The energy of the saddle less that of the reactants apart. It's negative where the saddle lies below the gas's level.", "eV": {"r²SCAN+rVV10": -4.66, "HSE06-D3(BJ)": -4.68, "rev-vdW-DF2": -4.5, "RPBE": -3.66}, "agreement": "The slab's 3 methods with dispersion agree on the sign, and span 0.18 eV, or 4% of r²SCAN+rVV10's value. RPBE, without dispersion, has the same sign as r²SCAN+rVV10.", "zero_point_term_to_add_eV": {"r²SCAN+rVV10": -0.01}}, {"quantity": "reverse barrier, with further reactions", "definition": "The energy of the saddle less that of the path's end. It isn't that of the equation as written, since other bonds have changed too (in the path's end, Al118–Cl124 and Al120–Cl123 formed, and Ga121–Cl123 and Ga121–Cl124 parted).", "eV": {"r²SCAN+rVV10": 0.19, "HSE06-D3(BJ)": 0.42, "rev-vdW-DF2": 0.03, "RPBE": 0.19}, "agreement": "The slab's 3 methods with dispersion span 0.39 eV, or 205% of r²SCAN+rVV10's value.", "zero_point_term_to_add_eV": {"r²SCAN+rVV10": -0.01}}, {"quantity": "adsorption energy", "definition": "The energy of the path's start less that of the reactants apart. It's negative where the gas binds, before it reacts. Only places near the reacting sites were searched.", "eV": {"r²SCAN+rVV10": -5.31, "HSE06-D3(BJ)": -5.67, "rev-vdW-DF2": -4.87, "RPBE": -3.9}, "agreement": "The slab's 3 methods with dispersion agree on the sign, and span 0.80 eV, or 15% of r²SCAN+rVV10's value. RPBE, without dispersion, has the same sign as r²SCAN+rVV10.", "zero_point_term_to_add_eV": {"r²SCAN+rVV10": 0.03}}, {"quantity": "reaction energy, with further reactions", "definition": "The energy of the path's end less that of the reactants apart. It's negative where the step releases energy. The product is the minimum in which this path ends, and may not be the lowest. It isn't that of the equation as written, since other bonds have changed too (in the path's end, Al118–Cl124 and Al120–Cl123 formed, and Ga121–Cl123 and Ga121–Cl124 parted).", "eV": {"r²SCAN+rVV10": -4.85, "HSE06-D3(BJ)": -5.1, "rev-vdW-DF2": -4.53, "RPBE": -3.85}, "agreement": "The slab's 3 methods with dispersion agree on the sign, and span 0.57 eV, or 12% of r²SCAN+rVV10's value. RPBE, without dispersion, has the same sign as r²SCAN+rVV10.", "zero_point_term_to_add_eV": {"r²SCAN+rVV10": 0.0}}, {"quantity": "reaction energy to the lowest product found", "definition": "The same equation's energy, to the lowest product of a separate search over sites and conformers, which was built by rule and relaxed by DFT. No path to that product was calculated. This case's series take this value. Its route or site, before it relaxed: GaCl₂ goes to the N rest atom and Cl to the Al adatom. In it N4 is bonded to Al13, Al16, Al18 and Ga121; Al119 is bonded to N10, N5, N8 and Cl122; Ga121 is bonded to N4, N2, N11, Cl123 and Cl124; Cl122 is bonded to Al119. It's also held by Al118–Cl124 and Al120–Cl123.", "eV": {"r²SCAN+rVV10": -5.66, "HSE06-D3(BJ)": -6.09, "rev-vdW-DF2": -5.16, "RPBE": -4.44}, "agreement": "The slab's 3 methods with dispersion agree on the sign, and span 0.93 eV, or 16% of r²SCAN+rVV10's value. RPBE, without dispersion, has the same sign as r²SCAN+rVV10."}], "rate_constants": {"about": "log₁₀ of rates in s⁻¹ over one saddle at one site, by harmonic transition-state theory. Each takes its method's energies, and r²SCAN+rVV10's quantum vibrations of the atoms that the zero-point terms cover, with those under 50 cm⁻¹ raised to that. The spread is that of the methods with dispersion. It isn't the whole error, since tunnelling, other paths, anharmonic motion and the other atoms' entropy are left out. None is given where a barrier is too low for the theory, or from a molecule that the method binds by under 3kT. They haven't been checked against measurements, and aren't rates of growth or etching.", "tables": [{"of": "From the path's start over the saddle. The molecule can desorb instead, so this doesn't rank gases by how readily they react.", "rates": [{"celsius": 1100, "log10_per_second": {"r²SCAN+rVV10": 11.5, "HSE06-D3(BJ)": 10.3, "rev-vdW-DF2": null, "RPBE": null}}, {"celsius": 1350, "log10_per_second": {"r²SCAN+rVV10": 11.9, "HSE06-D3(BJ)": 10.8, "rev-vdW-DF2": null, "RPBE": null}}, {"celsius": 1600, "log10_per_second": {"r²SCAN+rVV10": 12.2, "HSE06-D3(BJ)": 11.2, "rev-vdW-DF2": null, "RPBE": null}}]}]}, "notes": ["HSE06-D3(BJ)'s values are less sure, since the program warned of the saddle (excitonic instability, gap may close)."], "states": {"about": "All of these are r²SCAN+rVV10's, unless a key names another method. An atom's number is its place in the cell, and a bonded neighbour is any atom within about 1.3 times the sum of the covalent radii, which at a saddle can be a mere contact. Energies count from the surface before the step, with any arriving gas far away. An imaginary wavenumber is from DFT's curvature along a direction that the optimiser's model gave, so its size is a lower limit. Atoms' moments are Hirshfeld's. A slab's gap and edges are those of the whole thin slab at its k-points, surface states and underside included, so they aren't the material's own. Those points omit Γ, so they can overstate even the slab's gap, and serve only to compare states. Where a molecule has no bound empty level, its LUMO is a state of its box. The dipole is the whole cell's, and is positive where its positive end is on top.", "in_order": [{"state": "the surface before the step", "is": "a minimum", "bonded_neighbours_Å": {"N4": "Al16 1.78, Al18 1.78, Al13 1.78", "Al119": "N10 1.86, N5 1.86, N8 1.86"}, "bader_charges_e": {"N4": -2.45, "Al119": 2.3}, "gap_eV": {"r²SCAN+rVV10": 1.77, "HSE06-D3(BJ)": 2.37}, "band_edges_from_the_vacuum_eV": {"r²SCAN+rVV10": {"highest_filled": -4.38, "lowest_empty": -2.61}, "HSE06-D3(BJ)": {"highest_filled": -4.71, "lowest_empty": -2.34}}, "dipole_e_Å": 0.97}, {"state": "the arriving gas", "is": "a molecule of GaCl₃", "lengths_Å": {"Ga121–Cl122": 2.1}, "bonded_neighbours_Å": {"Ga121": "Cl122 2.10, Cl123 2.10, Cl124 2.10", "Cl122": "Ga121 2.10"}, "bader_charges_e": {"Ga121": 1.61, "Cl122": -0.54}, "homo_lumo_gap_eV": {"r²SCAN+rVV10": 5.66, "HSE06-D3(BJ)": 6.6}}, {"state": "the path's start", "is": "a minimum", "energy_eV": -5.31, "lengths_Å": {"Ga121–N4": 1.85, "Cl122–Al119": 2.41, "Ga121–Cl122": 2.32}, "bonded_neighbours_Å": {"N4": "Ga121 1.85, Al16 1.90, Al13 1.90, Al18 1.90", "Al119": "N5 1.90, N8 1.90, N10 1.91, Cl122 2.41", "Ga121": "N4 1.85, Cl124 2.32, Cl123 2.32, Cl122 2.32", "Cl122": "Ga121 2.32, Al119 2.41"}, "bader_charges_e": {"N4": -2.17, "Al119": 2.43, "Ga121": 1.65, "Cl122": -0.7, "sum over the atoms from the gas": -0.45}, "gap_eV": {"r²SCAN+rVV10": 1.78, "HSE06-D3(BJ)": 2.56}, "dipole_e_Å": 0.67, "other_bonds_since_the_reactants": "Al118–Cl124 and Al120–Cl123 formed"}, {"state": "the saddle", "is": "a saddle", "energy_eV": -4.66, "lengths_Å": {"Ga121–N4": 1.91, "Cl122–Al119": 2.23, "Ga121–Cl122": 2.66}, "angles_deg": {"Cl122–Ga121–N4": 115, "Ga121–Cl122–Al119": 95}, "imaginary_wavenumber_per_cm": 177, "bonded_neighbours_Å": {"N4": "Al13 1.90, Al16 1.90, Al18 1.90, Ga121 1.91", "Al119": "N5 1.92, N8 1.93, N10 1.94, Cl122 2.23", "Ga121": "N4 1.91, Cl124 2.65, Cl123 2.65, Cl122 2.66", "Cl122": "Al119 2.23, Ga121 2.66"}, "bader_charges_e": {"N4": -2.16, "Al119": 2.46, "Ga121": 1.28, "Cl122": -0.76, "sum over the atoms from the gas": -0.99}, "moments_muB": {"cell": 0.0, "Ga121": -0.31, "N7": 0.21, "N12": 0.21}, "gap_eV": {"r²SCAN+rVV10": 0.0, "HSE06-D3(BJ)": 0.0}, "dipole_e_Å": 0.3, "other_bonds_since_the_reactants": "Al118–Cl124 and Al120–Cl123 formed, and Ga121–Cl123 and Ga121–Cl124 parted"}, {"state": "the path's end", "is": "a minimum", "energy_eV": -4.85, "lengths_Å": {"Ga121–N4": 1.92, "Cl122–Al119": 2.12, "Ga121–Cl122": 3.51}, "bonded_neighbours_Å": {"N4": "Al13 1.89, Al16 1.89, Al18 1.90, Ga121 1.92", "Al119": "N10 1.94, N5 1.95, N8 1.98, Cl122 2.12", "Ga121": "N4 1.92, Cl124 2.74, Cl123 2.74", "Cl122": "Al119 2.12"}, "bader_charges_e": {"N4": -2.16, "Al119": 2.47, "Ga121": 1.12, "Cl122": -0.84, "sum over the atoms from the gas": -1.25}, "moments_muB": {"cell": 0.0, "N12": -0.65, "Ga121": 0.51, "N4": 0.16}, "gap_eV": {"r²SCAN+rVV10": 0.32, "HSE06-D3(BJ)": 1.19}, "dipole_e_Å": 0.03, "other_bonds_since_the_reactants": "Al118–Cl124 and Al120–Cl123 formed, and Ga121–Cl123 and Ga121–Cl124 parted"}]}, "structures": {"about": "Positions in Å of the reacting groups and the atoms that hold them, with the vacuum along +z. The slab is periodic in its plane, so two bonded atoms may be printed a cell apart. The minima and saddles are r²SCAN+rVV10's.", "the path's start": "N4 4.48 1.55 16.34; N5 1.87 3.19 16.40; N8 4.37 4.63 16.40; N10 1.88 6.06 16.49; Al13 3.60 0.03 15.62; Al16 6.24 1.55 15.62; Al18 3.60 3.07 15.62; Al118 7.98 1.55 17.35; Al119 2.73 4.59 17.35; Al120 2.73 -1.48 17.35; Ga121 4.48 1.55 18.19; Cl122 3.46 3.33 19.28; Cl123 3.46 -0.22 19.28; Cl124 6.53 1.55 19.28", "the saddle": "N4 4.48 1.55 16.34; N5 1.87 3.19 16.40; N8 4.37 4.63 16.40; N10 1.87 6.07 16.49; Al13 3.60 0.03 15.64; Al16 6.24 1.55 15.64; Al18 3.60 3.08 15.64; Al118 7.99 1.55 17.40; Al119 2.73 4.59 17.40; Al120 2.73 -1.49 17.40; Ga121 4.48 1.55 18.25; Cl122 3.27 3.65 19.35; Cl123 3.27 -0.54 19.35; Cl124 6.89 1.55 19.35", "the path's end": "N4 4.49 1.54 16.34; N5 1.87 3.20 16.43; N8 4.36 4.64 16.43; N10 1.87 6.09 16.45; Al13 3.60 0.02 15.64; Al16 6.24 1.56 15.64; Al18 3.59 3.08 15.68; Al118 7.99 1.56 17.42; Al119 2.67 4.64 17.47; Al120 2.75 -1.51 17.42; Ga121 4.51 1.50 18.26; Cl122 2.89 4.33 19.55; Cl123 3.27 -0.67 19.38; Cl124 7.00 1.48 19.38"}, "notes_on_the_results": {"doubts": ["By the path's end, Al118–Cl124 and Al120–Cl123 formed, and Ga121–Cl123 and Ga121–Cl124 parted too. The equation doesn't show that, and the energies include it."]}, "run_times": ["relaxations with the learned potential PET-MAD and D3(BJ) (120 atoms): 26 s on 8 vCPUs (Intel Xeon).", "search for the step's paths with the learned potential PET-MAD and D3(BJ) (124 atoms): 2,627 s on 16 vCPUs (AMD EPYC).", "r²SCAN+rVV10 relaxation in our DFT code, with the learned potential PET-MAD choosing the steps, 7 runs (120 to 124 atoms): 33 to 104 s each on 16 vCPUs (AMD EPYC, Intel Xeon).", "r²SCAN+rVV10 single point in our DFT code, with a search for lower electronic states, 13 runs (120 to 124 atoms): 53 to 650 s each on 16 vCPUs (AMD EPYC, Intel Xeon).", "r²SCAN+rVV10 relaxation of a molecule in our DFT code, with the learned potential PET-MAD choosing the steps (4 atoms): 15 s on 8 vCPUs (AMD EPYC).", "r²SCAN+rVV10 single point of a molecule in our DFT code, with a search for lower electronic states (4 atoms): 17 s on 8 vCPUs (AMD EPYC).", "r²SCAN+rVV10 search for saddles and their ends in our DFT code, with the learned potential PET-MAD choosing the steps, 2 runs (124 atoms): 373 to 5,817 s each on 16 vCPUs (AMD EPYC, Intel Xeon).", "search for the lowest product with the learned potential PET-MAD and D3(BJ) (124 atoms): 297 s on 16 vCPUs (Intel Xeon).", "rev-vdW-DF2 single point in our DFT code, with a search for lower electronic states, 2 runs (120 to 124 atoms): 41 to 43 s each on 16 vCPUs (AMD EPYC).", "RPBE single point in our DFT code, with a search for lower electronic states, 2 runs (120 to 124 atoms): 44 to 46 s each on 16 vCPUs (AMD EPYC).", "HSE06-D3(BJ) single point in our DFT code, with a search for lower electronic states (124 atoms): 25 s on one H100.", "ωB97M-V single point in our DFT code, with a search for lower electronic states (124 atoms): 45 s on one H100.", "rev-vdW-DF2 single point of a molecule in our DFT code, with a search for lower electronic states (4 atoms): 13 s on 8 vCPUs (AMD EPYC).", "RPBE single point of a molecule in our DFT code, with a search for lower electronic states (4 atoms): 8 s on 8 vCPUs (AMD EPYC).", "HSE06-D3(BJ) single point of a molecule in our DFT code, with a search for lower electronic states (4 atoms): 15 s on 8 vCPUs (AMD EPYC).", "HSE06-D3(BJ) single point in our DFT code, with a search for lower electronic states (120 atoms): 15 s on one H200.", "rev-vdW-DF2 single points on 3 structures in our DFT code, with a search for lower electronic states (124 atoms): 546 s on 16 vCPUs (AMD EPYC).", "RPBE single points on 3 structures in our DFT code, with a search for lower electronic states (124 atoms): 490 s on 16 vCPUs (Intel Xeon).", "HSE06-D3(BJ) single points on 3 structures in our DFT code, with a search for lower electronic states (124 atoms): 95 s on one H100.", "r²SCAN+rVV10 force constants by finite differences in our DFT code, 4 runs (120 to 124 atoms): 282 to 8,448 s each on 16 vCPUs (AMD EPYC, Intel Xeon).", "r²SCAN+rVV10 force constants by finite differences in our DFT code (4 atoms): 50 s on 8 vCPUs (AMD EPYC)."]}